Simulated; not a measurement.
{"formula": "In2AsP", "space_group": "R3m", "property": "point defect", "of": {"defect": "P on As's site"}, "method": {"name": "r²SCAN+rVV10 supercell at one k-point, searched from several starting structures in PBEsol, corrected for its size, and set against HSE06's band edges", "program": "VASP 6.6.1, with our DFT code for the band edges and the permittivity, and pydefect 0.10.1 for the correction", "known_error": "This sort of defect wasn't checked systematically, but donors' levels deeper than 0.1 eV were 0.4 eV from measured ones on average, and anion vacancies' 0.6 eV; formation energies were 0.5 eV off for Schottky and Frenkel pairs, nearly all in halides, and a like calculation of neutral oxygen vacancies was 0.8 eV off."}, "notes": ["An electron that might trap itself beside it wasn't sought. Only the nearest neighbours are listed, so longer bonds may be left out."], "caution": "Some of these results are doubtful; see the notes after them.", "structure": {"cell": {"a": 4.23, "c": 20.728}, "sites": [["In", "3a", 0, 0, 0], ["In", "3a", 0, 0, 0.4955], ["As", "3a", 0, 0, 0.6224], ["P", "3a", 0, 0, 0.1231]], "relaxed_in": "r²SCAN+rVV10", "starting_structure": "a calculated one from the Alexandria database"}, "values": {"host_band_gap_eV": 0.83, "stable_charges": [0], "transition_levels": [], "formation_energy_with_fermi_level_at_valence_band_top_eV": {"0": 0.14}, "formation_energy_with_fermi_level_in_mid_gap_eV": 0.14, "growth_for_these_energies": {"favours_the_defect": "most", "chemical_potentials_from_elements_at_0_K_eV": {"P": 0.0, "As": -0.02}, "in_equilibrium_with": ["the phases into which the crystal would decompose, in its place", "solid InP from the Materials Project"]}}, "ground_state": {"method": "r²SCAN+rVV10", "program": "our DFT code", "energy_above_hull_meV_per_atom": 6, "magnetic_order": "none"}, "notes_on_the_results": {"notes": ["Charges from +2 to −2 were calculated, in a supercell of 48 atoms whose images lie 11.2 Å apart. There, at one mean-value k-point, away from Γ, VASP relaxed 15 defect structures with PBEsol, and then, with r²SCAN+rVV10, the best at each charge that the defect held. A relaxation stops, often at its first step in the second functional, once it is predicted to gain under 4 meV more in the first or 8 meV in the second, and that gain is counted. One that runs out of steps may have up to 50 meV left. The size correction (after Kumagai and Oba) uses a static permittivity of 13.9 to 14.0 by axis. Across a direct gap of only 0.54 eV that permittivity may be too large, and so the correction too small.", "Aligned by the mean electrostatic potential, HSE06's valence-band top lies 0.18 eV below r²SCAN+rVV10's, and its conduction-band bottom 0.14 eV above r²SCAN+rVV10's, whose gap is 0.51 eV with the supercell's settings. Unless it is said below, a deep level stays put while those edges move, so its depth changes by that edge's shift.", "The defect is neutral at every Fermi level, with no level in the gap.", "At a charge of 0, it has 4 In at 2.56 Å, where As had 4 In at 2.61 Å.", "These energies put the crystal 6 meV per atom above its competing phases of other formulas, which is within the functional's error, so it is taken as level with them, which narrows the chemical potentials' range or fixes them.", "With the Fermi level at the valence-band top, the formation energy is 2.37 eV at a charge of +2. By these runs that charge is never stable, and in a larger cell the defect may not keep it.", "Another form of this crystal is 4 meV per atom lower, so this one may be unstable to a distortion that this supercell can't hold.", "The remaining notes are on the crystal's structure and ground state.", "At its size, the gap in r²SCAN+rVV10 is typically 20 to 40% too narrow, by our tests, and can be under half the real one."]}, "run_times": {"this_property": ["Our DFT code, r²SCAN single point, 2 runs (4 atoms): 6 s (108 k-points) and 7 s (392 k-points) on 4 vCPUs (AMD EPYC).", "Our DFT code, r²SCAN single point with band energies, 5 runs (4 atoms): from 6 s (242 k-points, bands at 19 k-points) to 13 s (242 k-points, bands at 150 k-points) on 4 vCPUs (AMD EPYC), summing to 38 s.", "Our DFT code, HSE06 single point with band energies (4 atoms, 196 k-points, bands at 2 k-points): 26 s on 16 vCPUs (AMD EPYC).", "Our DFT code, r²SCAN DFPT Γ-point phonons, permittivity and Born charges with their ground state (4 atoms, 392 k-points, further k-points of its own for the field's response): 47 s on 16 vCPUs (AMD EPYC).", "pydefect, finite-size charge corrections, 14 runs: 2 to 3 s each on 4 vCPUs (AMD EPYC), summing to 30 s.", "Its runs, timed or not, include those on the perfect crystal, and any on an element, but not those behind its hull of competing phases."]}}